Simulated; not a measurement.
{"formula": "MnIr3", "space_group": "Pmmm", "property": "relaxed structure and formation energy", "method": {"name": "r²SCAN", "program": "dft", "known_error": "On magnetic metals in our tests, it missed measured formation enthalpies by 0.08 eV per atom and volumes by 2% on average. Its competing phases and elements may have used any of our builds. Put on one zero, their energies agreed within 0.13 meV per atom in nine of ten, but about one magnetic run in fifty ended in another state."}, "notes": ["A learned potential took the relaxation's first steps, and DFT finished it. No distortion of lower symmetry was looked for, except any that an order of spins or orbitals brings, so the crystal may be unstable against one.", "The values with spin–orbit coupling rest on a further run, with no atom moved and the spins started along c. All the others leave it out.", "The hull is built from a list of measured and predicted phases of these elements, in the same method. Most of those were relaxed by a learned potential and then loosely by DFT, which in a few left the potential's cell as it was.", "In our tests the cohesive energies of 22 transition metals missed by 0.4 eV per atom on average, and a compound carries its elements' errors in proportion.", "The states at the Fermi level are averaged over about 0.1 eV.", "A label such as Ir1 counts that element's sites, in the structure's order.", "The formation energy is relative to antiferromagnetic δ-Mn (lower in r²SCAN than its usual form) and fcc Ir.", "r²SCAN can give a metal moments that are too large, or that the real one lacks, and can choose the wrong order."], "structure": {"cell": {"a": 2.722, "b": 3.785, "c": 5.419}, "sites": [["Mn", "1a", 0, 0, 0], ["Ir", "1c", 0, 0, 0.5], ["Ir", "2t", 0.5, 0.5, 0.2479]], "relaxed_in": "r²SCAN", "before_relaxation": {"source": "a calculated one from the Alexandria database", "space_group": "Pmmm", "cell": {"a": 2.74, "b": 3.794, "c": 5.422}, "sites": [["Mn", "1a", 0, 0, 0], ["Ir", "1c", 0, 0, 0.5], ["Ir", "2t", 0.5, 0.5, 0.2469]]}}, "values": {"formation_energy_eV_per_atom": -0.206, "energy_above_hull_meV_per_atom": 47, "cohesive_energy_eV_per_atom": 6.36, "band_gap_eV": 0.0, "states_at_fermi_level_per_eV_per_atom": 0.73, "unenhanced_sommerfeld_coefficient_mJ_per_K2_per_mol_of_atoms": 1.72, "density_g_per_cm3": 18.79, "volume_Å3_per_atom": 13.96, "magnetic_order": "antiferromagnetic", "kind_of_order_is_decided_in_this_method": true, "net_moment_μB_per_formula_unit": 0.0, "formation_energy_with_spin_orbit_eV_per_atom": -0.21, "band_gap_with_spin_orbit_eV": 0.0, "states_at_fermi_level_with_spin_orbit_per_eV_per_atom": 0.73, "dimensions_of_bonding": 3, "is_polar": false, "nearest_neighbours_Å": {"Ir–Ir": 2.69, "Mn–Ir": 2.69}, "neighbours": {"Mn": "10 Ir (8 at 2.69 and 2 at 2.71 Å) and 2 Mn at 2.72 Å [cuboctahedron]", "Ir1": "10 Ir (8 at 2.70 and 2 at 2.72 Å) and 2 Mn at 2.71 Å [cuboctahedron]", "Ir2": "8 Ir at 2.69 to 2.73 Å and 4 Mn at 2.69 Å [cuboctahedron]"}, "lowest_mixture_of_other_formulas": [{"formula": "MnIr7", "space_group": "Fm-3m", "share_of_atoms": 0.667, "formation_energy_eV_per_atom": -0.144, "structure_is_from": "Alexandria"}, {"formula": "MnIr", "space_group": "P4/mmm", "share_of_atoms": 0.333, "formation_energy_eV_per_atom": -0.471, "structure_is_by_analogy": true}], "energy_above_that_mixture_meV_per_atom": 47}, "notes_on_the_results": {"notes": ["Another structure of this formula, one built by analogy with a form of FeIr₃, in space group I4/mmm, lies 31 meV per atom below the crystal. That structure has a formation energy of −0.237 eV per atom and 13.9 Å³ per atom, and is listed with 4 atoms in its primitive cell. On its own mesh of k-points, that structure's gap is zero in r²SCAN."]}, "run_times": {"relaxation_and_ground_state": ["The learned potential PET-OMat, first guess at the structure, which DFT may not use (4 atoms): 6 s on 4 vCPUs (AMD EPYC).", "r²SCAN single point, 13 runs (spin-polarised): from 7 s (4 atoms, 144 k-points) to 28 s (8 atoms, 384 k-points, light settings) on 4 vCPUs (Intel Xeon), summing to 4.2 min.", "r²SCAN single point, 5 runs (spin-polarised): from 14 s (16 atoms, 192 k-points, light settings) to 23 s (8 atoms, 880 k-points) on 16 vCPUs (Intel Xeon), summing to 90 s.", "r²SCAN relaxation, 4 runs (spin-polarised): from 7 s (4 atoms, 630 k-points, 6 steps) to 26 s (4 atoms, 3,672 k-points, 5 steps) on 16 vCPUs (Intel Xeon), summing to 68 s.", "r²SCAN single point with band energies (8 atoms, 880 k-points, bands at 314 k-points, spin-polarised): 33 s on 16 vCPUs (Intel Xeon).", "r²SCAN single point with density of states (8 atoms, 216 k-points, 1,728-point k-mesh for the density of states, spin-polarised): 7 s on 16 vCPUs (AMD EPYC).", "r²SCAN+SOC single point with density of states (8 atoms, 216 k-points, 1,728-point k-mesh for the density of states): 64 s on 16 vCPUs (Intel Xeon).", "Together these used 87 vCPU-minutes."]}}